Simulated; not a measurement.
{"formula": "CaAl12Si4O27", "space_group": "P-3", "property": "surface energy and band edges", "of": {"face": "(1 0 -1 0)", "termination": "O, with AlO at 0.23 Å, O at 0.45 Å and O at 0.65 Å beneath it as cut"}, "method": {"name": "r²SCAN on a slab, with HSE06 for the band edges that are marked so", "program": "dft", "known_error": "In our tests on ten faces, ionisation energies were on average 0.4 eV off in HSE06 and 0.8 in r²SCAN, and up to 1.1 and 1.7 too low (MgO), and seven faces' affinities 0.3 and 0.4 eV off on average, and up to 0.9 and 1.2; the surface energy is untested."}, "notes": ["The band edges are the crystal's own, and leave out the face's states in the gap.", "The cut parts a slightly buckled plane of atoms, and a face that ends in the whole plane can have very different values.", "The cut breaks 16.1 Al–O (1.84 to 1.97 Å) and 9.6 Si–O (1.62 to 1.86 Å) bonds per nm², for the two new faces together.", "The slab is bare and stoichiometric. A learned potential (PET-OMat) chose its cut and starting positions, from which r²SCAN relaxed it, with its middle held. A reconstruction may have been missed.", "The remaining notes are on the crystal's structure and ground state.", "The measured crystal that matches it was made under high pressure, and may be only metastable at normal pressure.", "The gap in r²SCAN is typically 20 to 30% too narrow, by our tests."], "caution": "Some of these results are doubtful; see the notes after them.", "values": {"surface_energy_J_per_m2": 2.34, "ionisation_energy_eV": 8.13, "electron_affinity_eV": 1.69, "ionisation_energy_hse06_eV": 8.98, "electron_affinity_hse06_eV": 1.46, "gap_at_face_eV": 4.16, "filled_surface_states_above_valence_top_eV": 1.03, "empty_surface_states_below_conduction_bottom_eV": 1.26, "tensile_surface_stress_averaged_over_directions_N_per_m": 1.8, "outer_atoms_move_out_from_slab_middle_A": {"O": -1.35}}, "structure": {"cell": {"a": 7.232, "c": 8.61}, "sites": [["Ca", "1a", 0, 0, 0], ["Al", "6g", 0.0501, 0.2568, 0.3535], ["Al", "6g", 0.0859, 0.4532, 0.8652], ["Si", "2d", "1/3", "2/3", 0.1413], ["Si", "2d", "1/3", "2/3", 0.5535], ["O", "1b", 0, 0, 0.5], ["O", "2d", "1/3", "2/3", 0.7507], ["O", "6g", 0.045, 0.2252, 0.7587], ["O", "6g", 0.1039, 0.4918, 0.2383], ["O", "6g", 0.1551, 0.6984, 0.0008], ["O", "6g", 0.1648, 0.744, 0.5079]], "relaxed_in": "r²SCAN", "starting_structure": "a measured one from the Crystallography Open Database", "slab": {"atoms": 132, "thickness_A": 18.8, "surface_cell": {"a": 7.23, "b": 8.61, "gamma": 90.0}}}, "ground_state": {"method": "r²SCAN", "program": "dft", "energy_above_hull_meV_per_atom": 27, "magnetic_order": "none"}, "notes_on_the_results": {"notes": ["Relaxing forms new Si–O bonds of 1.75 Å in place of severed ones.", "It moves O atoms by up to 2.1 Å, so the values are of a face that has rearranged, and may no longer end as it was cut.", "The face's states suggest that broken Si–O bonds are left dangling, and a face that rebonds can have a far lower energy and other band edges.", "The gap is wider than any in our tests, so the band edges may be off by more than in those.", "Another cut of this face, which the learned potential puts about as low or lower, wasn't calculated to the end or failed a check."]}, "run_times": {"this_property": ["The learned potential PET-OMat, first guess at the structure, which DFT may not use (44 atoms): 14 s on 4 vCPUs (Intel Xeon).", "The learned potential PET-OMat, screening and relaxations of candidate slabs, 6 runs: from 14 s (at most 128 atoms) to 19 min (at most 200 atoms, 10 faces) on 16 vCPUs (AMD EPYC), summing to 33 min.", "r²SCAN relaxation in a fixed cell, 4 runs (cell with vacuum, 6 steps): from 33 s (88 atoms, 6 k-points) to 2.4 min (264 atoms, 4 k-points) on 16 vCPUs, summing to 5.4 min.", "r²SCAN single point, 16 runs: from 22 s (88 atoms, 4 k-points, cell with vacuum) to 7.5 min (176 atoms, 40 k-points, cell with vacuum) on 16 vCPUs (AMD EPYC), summing to 26 min.", "r²SCAN single point, 4 runs (44 atoms): from 12 s (3×3×3 k-mesh) to 28 s (36 k-points) on 4 vCPUs (AMD EPYC), summing to 84 s.", "r²SCAN single point with band energies, 2 runs (cell with vacuum): 73 s (132 atoms, 9 k-points, bands at 20 k-points) and 4.0 min (264 atoms, 4 k-points, bands at 14 k-points) on 16 vCPUs (AMD EPYC).", "r²SCAN single point with band energies (44 atoms, 18 k-points, bands at 1 k-point): 12 s on 4 vCPUs (AMD EPYC).", "HSE06 single point with band energies (44 atoms, 18 k-points, bands at 3 k-points): 24 s on 16 vCPUs (AMD EPYC).", "HSE06 single point, 2 runs (cell with vacuum): 72 s (88 atoms, 4 k-points) and 2.8 min (176 atoms, 2 k-points) on 16 vCPUs (AMD EPYC).", "Together these used 20 vCPU-hours.", "These runs were for 6 cuts of its faces together."]}}